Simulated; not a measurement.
{"formula": "TaFeRu2", "space_group": "P4/mmm", "property": "orbital make-up of the electronic states", "method": {"name": "r²SCAN, with Löwdin's projections of the states", "program": "our DFT code", "known_error": "In our tests on 61 crystals, our DFT code and VASP agreed within 0.05 eV on a centre and 1 point on a share nine times in ten, but another choice of orbitals often changes a share by 10 to 60% of itself, and typically moves a centre by 0.1 eV, or by 0.3 for an early metal's d and 0.7 for a metal's p."}, "notes": ["Our DFT code projects the states on free atoms' orbitals, made orthogonal by Löwdin's method, and our own script averages over energy, so counts and shares are approximate.", "A shell's centre is the mean energy of the middle 80% of its filled states, over all its element's atoms, and its marks are the means around their 10% and 90% points. Its count includes its share of the bonds, so a formally empty shell has one too.", "Energies are from the Fermi level, and states are counted down to −12 eV, or −17 for Ta 5d. A shell may have gaps between its marks, so its centre is a mean and needn't be a level. Weight in a distant band can pull a mark far out, and the centre too.", "Densities of states are of both spins, and are converged to about 5%, except beside narrow peaks and in dips. Those at the Fermi level are averaged over about 0.1 eV, so beside a steep edge they take in its tail.", "The rest of the states lies in shells that aren't named, such as most elements' outer s, or in no orbital, as between the atoms. Most metals' empty p shells aren't projected on, so their neighbours' counts and shares take in part of that weight.", "These states are calculated without spin–orbit coupling, which would split Ta 5d.", "The remaining notes are on the crystal's structure and ground state.", "r²SCAN puts the magnetic metals Cr, Fe and Co too low in energy beside many of their compounds, so one that has been made can seem unstable, most of all where that element is among its competing phases.", "r²SCAN can give a metal moments that are too large, or that the real one lacks, and can choose the wrong order."], "caution": "The crystal's structure or ground state is in some doubt; see the notes after the results.", "values": {"filled_shells": {"Ta 5d": {"electrons_per_atom": 3.8, "centre_eV": -3.55, "lower_mark_eV": -5.5, "upper_mark_eV": -1.3}, "Fe 3d": {"electrons_per_atom": 6.4, "centre_eV": -4.03, "lower_mark_eV": -5.6, "upper_mark_eV": -1.6}, "Ru 4d": {"electrons_per_atom": 7.4, "centre_eV": -3.08, "lower_mark_eV": -5.3, "upper_mark_eV": -1.2}}, "states_at_the_fermi_level_per_eV_per_atom": 0.29, "mean_states_per_eV_per_atom_in_ranges_from_the_fermi_level": {"−1.5 to 0 eV": 0.6, "−0.3 to 0 eV": 0.27, "0 to 0.3 eV": 0.53, "0 to 1.5 eV": 1.16}, "shares_at_the_fermi_level_percent": {"Ru 4d": 36, "Fe 3d": 28, "Ta 5d": 18, "the rest": 17}, "states_at_the_fermi_level_per_eV_per_atom_of_its_element": {"Ta 5d": 0.22, "Fe 3d": 0.34, "Ru 4d": 0.21}}, "structure": {"cell": {"a": 3.112, "c": 6.017}, "sites": [["Ta", "1a", 0, 0, 0], ["Fe", "1b", 0, 0, 0.5], ["Ru", "2h", 0.5, 0.5, 0.2562]], "relaxed_in": "r²SCAN", "starting_structure": "a calculated one from the Open Quantum Materials Database"}, "ground_state": {"method": "r²SCAN", "program": "our DFT code", "energy_above_hull_meV_per_atom": 26, "magnetic_order": "antiferromagnetic", "kind_of_order_is_decided_in_this_method": false}, "notes_on_the_results": {"notes": ["Within 1.5 eV of the Fermi level the density of states, per eV and atom and averaged over about 0.1 eV, is highest (1.70) at +1.35 eV. Within 1.5 eV of the Fermi level it is lowest (0.27) at −0.20 eV.", "The remaining notes are on the crystal's structure and ground state.", "The crystal lies 26 meV per atom above another structure of this formula, one from the Materials Project in space group Fm-3m.", "The magnetic order is undecided, since the lowest states are too close to rank with confidence."]}, "run_times": {"this_property": ["Our DFT code, r²SCAN single point with density of states (8 atoms, 363 k-points, 2,646-point k-mesh for the density of states, spin-polarised): 20 s on 16 vCPUs (AMD EPYC)."]}}